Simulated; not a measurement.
{"formula": "CeSe2Br2", "space_group": "P-1", "property": "effective masses", "method": {"name": "r²SCAN+rVV10 without spin–orbit coupling or phonons, as the bare bands' conductivity masses, averaged over each edge's carriers at 300 K", "program": "The DFT code and BoltzTraP2 26.3.1"}, "notes": ["A carrier's mass is the harmonic mean over directions.", "The distance to the next band is the least at one k-point, among the states within 0.1 eV of the edge.", "A density-of-states mass gives the effective density of states at 300 K, and can lie under the conductivity mass where a band isn't parabolic.", "Values are capped at 50 mₑ. A heavier mass is only rough, and the interpolation's noise can make it far too light.", "Coordinates of k are in the reciprocal axes of the conventional cell.", "The remaining notes are on the crystal's structure and ground state.", "r²SCAN leaves the 4f electron of trivalent Ce at the Fermi level, which can make an insulator a metal. A partly filled 4f shell has several states in r²SCAN, and a calculation can end in one that is up to 0.1 eV per atom above the lowest."], "caution": "Some of these results are doubtful; see the notes after them.", "values": {"electron_mass_mₑ": "over 50", "electron_masses_by_direction_mₑ": {"at 17° from the normal to the ac plane": "over 50", "at 5° from a": "over 50", "normal to the ab plane": "over 50"}, "electron_mass_within_layers_mₑ": "over 50", "electron_density_of_states_mass_mₑ": 32, "effective_density_of_conduction_states_at_300_K_per_cm3": 4.5e+21, "conduction_bottom_at": "zone-boundary point k = (0, 0.5, 0.5)", "distance_to_the_next_conduction_band_eV": 0.07, "hole_mass_mₑ": 7.5, "hole_masses_by_direction_mₑ": {"at 19° from [1−11]": 3.5, "at 4° from b": 16, "at 19° from the normal to the bc plane": 20}, "hole_mass_within_layers_mₑ": 11, "hole_density_of_states_mass_mₑ": 7.5, "effective_density_of_valence_states_at_300_K_per_cm3": 5.2e+20, "valence_top_at": "zone-boundary point k = (0.5, 0.5, 0)", "distance_to_the_next_valence_band_eV": 0.37}, "structure": {"cell": {"a": 7.153, "b": 7.531, "c": 7.468, "alpha": 65.73, "beta": 67.12, "gamma": 61.74}, "sites": [["Ce", "2i", 0.1468, 0.2022, 0.0023], ["Se", "2i", 0.0701, 0.5929, 0.6708], ["Se", "2i", 0.2473, 0.464, 0.1258], ["Br", "2i", 0.1872, 0.9798, 0.7454], ["Br", "2i", 0.4108, 0.8314, 0.2552]], "relaxed_in": "r²SCAN+rVV10", "starting_structure": "a calculated one from the Alexandria database"}, "ground_state": {"method": "r²SCAN+rVV10", "program": "dft", "energy_above_hull_meV_per_atom": 66, "magnetic_order": "none"}, "notes_on_the_results": {"notes": ["The conduction band comes within 0.02 eV of its bottom at the zone-boundary point k = (0.5, 0.5, 0) too.", "Electrons, whose edge lies at the zone-boundary point k = (0, 0.5, 0.5): 71 mₑ at 17° from the normal to the ac plane, 160 at 5° from a and 2200 normal to the ab plane, with a harmonic mean of 140. Within the layers the mass runs from 71 mₑ at 17° from the normal to the ac plane to 160 at 5° from a, with a harmonic mean of 99. Their band comes within 0.02 eV of that edge at the zone-boundary point k = (0.5, 0.5, 0), where the gap counts as direct. Their density-of-states mass, with all bands and valleys, is 31.6 mₑ. At the edge's own wavevector, the next band lies 0.09 eV higher. Among the states within 0.1 eV of the edge, that vertical distance falls to about 0.07 eV.", "HSE06 puts the conduction bottom near k = (−0.2, 0.3, 0.25), so the electrons' masses may differ from these.", "The gap of these bands, 0.64 eV, is well under HSE06's with spin–orbit coupling, 1.39, so their edges may be other states than the real ones, or have other shapes.", "The conduction band may be cerium's 4f, which r²SCAN misplaces.", "The remaining notes are on the crystal's structure and ground state.", "At its size, the gap in r²SCAN+rVV10 is typically 20 to 40% too narrow, by our tests, and can be under half the real one.", "Its Ce comes out tetravalent, with no moment, which is doubtful in a compound without N, O, F or Cl: in our tests Ce was trivalent in all 30 such compounds that had a gap and a measured structure, though most of their formulas ask for that. So the real crystal, if it exists, may have moments on Ce, and then a narrower gap or none, whatever the method's usual error."], "on_the_method": {"known_error": "We have no test on bands as narrow as its electrons' and holes', whose masses depend strongly on the functional, and whose real carriers often hop as small polarons."}}, "run_times": {"this_property": ["r²SCAN+rVV10 single point with band energies, 5 runs (10 atoms, 80 k-points): from 10 s (bands at 1 k-point) to 32 s (bands at 320 k-points) on 16 vCPUs (Intel Xeon), summing to 1.8 min.", "BoltzTraP2, band interpolation and Boltzmann transport (10 atoms, 16 bands, 347 irreducible k-points): 6 s on 4 vCPUs (AMD EPYC).", "Together these used 29 vCPU-minutes."]}}